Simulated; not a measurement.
{"formula": "Ba2CdUS5", "space_group": "Cmc2_1", "property": "relaxed structure and formation energy", "method": {"name": "r²SCAN+rVV10", "program": "dft", "known_error": "On compounds of Pa to Cm in our tests, with or without rVV10, it missed over 50 measured formation enthalpies by 0.07 to 0.08 eV per atom and 147 volumes by 2.2% on average. Its competing phases and elements may have used any of our builds. Put on one zero, their energies agreed within 0.13 meV per atom in nine of ten, but about one magnetic run in fifty ended in another state."}, "notes": ["A learned potential took the relaxation's first steps, and DFT finished it. No distortion of lower symmetry was looked for, except any that an order of spins or orbitals brings, so the crystal may be unstable against one.", "The values with spin–orbit coupling rest on a further run, with no atom moved and the spins started along c. All the others leave it out. With Pa to Cm we haven't tested the coupling's effect on the formation energy against measurement, and it can differ much between functionals and between programs.", "The hull is built from a list of measured and predicted phases of these elements, in the same method. Most of those were relaxed by a learned potential and then loosely by DFT, which in a few left the potential's cell as it was.", "In our tests the cohesive energies of Th to Cm missed by up to 1 eV per atom.", "A label such as Ba1 counts that element's sites, in the structure's order.", "The formation energy is relative to bcc Ba, hcp Cd, α-U and orthorhombic S₈.", "Our list of phases has no other structure of this formula, so none was compared.", "A partly filled 5f shell has several states in r²SCAN, and a calculation can end in one that is up to 0.1 eV per atom above the lowest, with another gap and another ranking of the magnetic orders.", "The moments on uranium are the spins alone, without the orbital moment, which opposes the spin and is usually as large or larger. The real moments on uranium, and their order, may be quite different, or they may vanish.", "Uranium has no stable isotope, so this crystal is radioactive.", "With spin–orbit coupling a gap in r²SCAN+rVV10 is usually too narrow, so it needn't be nearer the real one than the gap without.", "r²SCAN+rVV10 can choose the wrong magnetic order, or give one to a crystal that really has none."], "caution": "Some of these results are doubtful; see the notes after them.", "structure": {"cell": {"a": 4.196, "b": 17.789, "c": 12.864}, "sites": [["Ba", "4a", 0, 0.1093, 0], ["Ba", "4a", 0, 0.1286, 0.3771], ["Cd", "4a", 0, 0.4578, 0.2377], ["U", "4a", 0, 0.2073, 0.673], ["S", "4a", 0, 0.0569, 0.6315], ["S", "4a", 0, 0.2867, 0.0358], ["S", "4a", 0, 0.3079, 0.3131], ["S", "4a", 0, 0.3553, 0.685], ["S", "4a", 0, 0.4952, 0.9159]], "relaxed_in": "r²SCAN+rVV10", "before_relaxation": {"source": "a calculated one from the Alexandria database", "space_group": "Cmc2_1", "cell": {"a": 4.199, "b": 18.119, "c": 13.041}, "sites": [["Ba", "4a", 0, 0.1091, 0], ["Ba", "4a", 0, 0.1283, 0.3742], ["Cd", "4a", 0, 0.4522, 0.2362], ["U", "4a", 0, 0.2082, 0.6696], ["S", "4a", 0, 0.0601, 0.6276], ["S", "4a", 0, 0.2856, 0.0347], ["S", "4a", 0, 0.3059, 0.3073], ["S", "4a", 0, 0.3535, 0.6826], ["S", "4a", 0, 0.4966, 0.9111]]}}, "values": {"formation_energy_eV_per_atom": -1.915, "energy_above_hull_meV_per_atom": 2, "cohesive_energy_eV_per_atom": 4.93, "band_gap_eV": 0.56, "gap_is_direct": false, "least_direct_gap_eV": 0.71, "density_g_per_cm3": 5.43, "volume_Å3_per_atom": 26.67, "magnetic_order": "ferromagnetic", "kind_of_order_is_decided_in_this_method": false, "net_moment_μB_per_formula_unit": 2.0, "formation_energy_with_spin_orbit_eV_per_atom": -1.916, "band_gap_with_spin_orbit_eV": 0.39, "dimensions_of_bonding": 3, "is_polar": true, "nearest_neighbours_Å": {"Cd–S": 2.44, "U–S": 2.64, "Ba–S": 3.08}, "neighbours": {"Ba1": "8 S at 3.11 to 3.51 Å", "Ba2": "8 S at 3.08 to 3.51 Å", "Cd": "4 S (1 at 2.44, 2 at 2.52 and 1 at 2.84 Å) [CdS₄, with angles of 90, 95, 113 and 123°; 1 more S at 3.39 Å]", "U": "6 S at 2.64 to 2.78 Å [US₆ octahedron, angles 81 to 100°]", "S1": "2 Cd at 2.52 Å, 1 U at 2.73 Å and 2 Ba at 3.41 and 3.51 Å", "S2": "2 U at 2.74 Å (100° apart) and 3 Ba (1 at 3.19 and 2 at 3.29 Å)", "S3": "2 U at 2.78 Å, 1 Cd at 2.84 Å and 3 Ba (1 at 3.29 and 2 at 3.51 Å)", "S4": "1 U at 2.64 Å and 4 Ba (2 at 3.23 and 2 at 3.25 Å)", "S5": "1 Cd at 2.44 Å and 4 Ba (2 at 3.08 and 2 at 3.11 Å)"}, "shortest_distances_of_other_pairs_Å": {"Cd–U": 3.7}, "lowest_mixture_of_other_formulas": [{"formula": "Ba2CdS3", "space_group": "Pnma", "share_of_atoms": 0.5, "formation_energy_eV_per_atom": -1.934, "structure_is_from": "the Materials Project"}, {"formula": "BaU2S5", "space_group": "P2_1/c", "share_of_atoms": 0.444, "formation_energy_eV_per_atom": -2.038, "structure_is_from": "the Materials Project"}, {"formula": "CdS", "space_group": "P6_3mc", "share_of_atoms": 0.056, "formation_energy_eV_per_atom": -0.786, "structure_is_from": "the Materials Project"}], "energy_above_that_mixture_meV_per_atom": 2}, "notes_on_the_results": {"notes": ["Through its 8 S, Ba1 shares faces with 3 Ba, edges with 3 Ba, 2 Cd and 3 U, and corners with 4 Ba, 2 Cd and 3 U. Through its 8 S, Ba2 shares faces with 3 Ba and 1 U, edges with 3 Ba and 2 U, and corners with 4 Ba, 5 Cd and 2 U. Through its 4 S, Cd shares edges with 2 Ba and 2 U, and corners with 7 Ba and 2 Cd (Cd–S–Cd 113°). Through its 6 S, U shares a face with 1 Ba, edges with 5 Ba, 2 Cd and 2 U, and corners with 5 Ba.", "The magnetic order is undecided, since the lowest states are too close to rank with confidence.", "The band gap is indirect, from Γ to a point near k = (0.51, 0, 0). Both edges of the gap belong to the majority spin. The least direct gap within one spin lies at the zone-boundary point k = (0, 1, 0). r²SCAN puts the filled 5f levels of uranium too high and the empty ones too low, so the real gap may be much wider than r²SCAN's. Here k is in the reciprocal axes of the conventional cell.", "Spin–orbit coupling changes the gap by at most a third, and on average narrows the direct gaps by under a third of the least one, so the bands are taken not to be inverted by it."]}, "run_times": {"relaxation_and_ground_state": ["The learned potential PET-OMat, first guess at the structure, which DFT may not use (18 atoms): 10 s on 4 vCPUs (AMD EPYC).", "r²SCAN+rVV10 single point, 3 runs (18 atoms): from 21 s (24 k-points, light settings) to 97 s (20 k-points, spin-polarised) on 4 vCPUs (Intel Xeon), summing to 2.7 min.", "r²SCAN+rVV10 single point, 13 runs (spin-polarised): from 21 s (18 atoms, 24 k-points, light settings) to 27 min (72 atoms, 40 k-points) on 16 vCPUs (Intel Xeon), summing to 48 min.", "r²SCAN+rVV10 relaxation (18 atoms, 81 k-points, spin-polarised, 9 steps): 12 min on 16 vCPUs (Intel Xeon).", "r²SCAN+rVV10 single point with band energies, 3 runs (18 atoms, spin-polarised): from 30 s (24 k-points, bands at 14 k-points) to 2.8 min (160 k-points, bands at 69 k-points) on 16 vCPUs (Intel Xeon), summing to 4.8 min.", "r²SCAN+rVV10+SOC single point with band energies, 2 runs (18 atoms, 24 k-points): 86 s (with a search for the band edges over many further k-points) and 1.9 min (bands at 14 k-points) on 16 vCPUs (Intel Xeon).", "Together these used 18 vCPU-hours."]}}